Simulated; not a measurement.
{"formula": "Eu3S4", "space_group": "I-43d", "property": "relaxed structure and ground state", "method": {"name": "revPBE", "program": "dft", "in_general": "The crystal is relaxed with density functional theory in a plane-wave PAW code, using revPBE, a GGA functional, with spin. DFT starts from a learned potential's guess (PET-MAD or PET-OMat) where that lies near the starting structure, and from the starting structure too where the guess goes far. A few collinear magnetic orders are tried wherever a moment survives, and the relaxation keeps the starting symmetry unless such an order lowers it. All this is at 0 K, for perfectly ordered crystals, without zero-point energy, spin–orbit coupling, a Hubbard U or long-range dispersion forces.", "caveats": ["The ground state's runs didn't search the filling of the open d or f shell, so a state of lower energy, perhaps with a gap, may have been missed."]}, "notes": ["Eu's 4f electrons are in the valence. Functionals often place such levels poorly, and we haven't tested revPBE on them."], "values": {"volume_Å3_per_atom": 23.21, "density_g_per_cm3": 5.97, "formation_energy_eV_per_atom": -1.841, "band_gap_eV": 0.0, "magnetic_order": "ferromagnetic", "net_spin_moment_μB_per_formula_unit": 19.0, "largest_atomic_spin_moment_μB": 6.46}, "structure": {"cell": {"a": 8.662}, "sites": [["Eu", "12a", 0.375, 0, 0.25], ["S", "16c", 0.071, 0.071, 0.071]], "relaxed_in": "revPBE", "starting_structure": "a measured one from the Crystallography Open Database", "before_relaxation": {"space_group": "I-43d", "cell": {"a": 8.527}, "sites": [["Eu", "12a", 0.375, 0, 0.25], ["S", "16c", 0.0721, 0.0721, 0.0721]]}}, "measured": ["Measured at an unlisted temperature: a = 8.527 Å (Palazzi and Jaulmes, Materials Research Bulletin 13, 1153, 1978; COD 1525042). The relaxed volume is 4.8% larger. In the measured cell, the relaxed fractional coordinates put every atom within 0.02 Å of its measured place."], "notes_on_the_results": {"notes": ["Relaxed Eu₃S₄: space group I-43d, 14 atoms in the primitive cell, 23.21 Å³ per atom, 5.97 g/cm³", "Neighbours: Eu has 8 S (4 at 2.89 and 4 at 3.12 Å). S has 6 Eu (3 at 2.89 and 3 at 3.12 Å).", "Formation energy: −1.841 eV per atom, from bcc Eu (space group Im-3m, antiferromagnetic in revPBE) and orthorhombic S₈ (space group Fddd).", "Magnetism: ferromagnetic, with a net moment of 19.00 μB per formula unit (μ₀M = 1.363 T). The pairs that S bridges at over 140° are Eu–S–Eu at 5.93 Å (162°). The moments within atomic spheres, whose radii are about 0.4 of each atom's shortest bond and so grow with it, are Eu 6.46, S −0.18 μB.", "This is the lowest state found from 13 collinear starts. On the structure relaxed from parallel spins, rougher runs with fewer k-points give the states these energies in meV per Eu, by the share of Eu–Eu pairs that are opposed: parallel, 0; half at 4.05 Å, all at 4.84 Å and half at 5.93 Å, +52; half at 4.05 Å, half at 4.84 Å and half at 5.93 Å, +52; 2/3 at 4.05 Å, none at 4.84 Å and 2/3 at 5.93 Å, +55. With each relaxed and with the full k-points, the best other state lies 52 meV per Eu higher. The list leaves out further states, from +57 up.", "Band gap (revPBE): none, so it is a metal. The density of states at the Fermi level, averaged over about 0.1 eV, is 1.53 per eV per atom. Its spin polarisation is 100%, in favour of the majority spin. It is a half-metal: the minority spin has a gap of 2.98 eV, with the Fermi level 0.46 eV above the gap's lower edge."]}, "run_times": {"this_calculation": ["revPBE single point, 16 runs (14 atoms, spin-polarised): from 7 s (3×3×3 k-mesh) to 27 s (32 k-points, light settings) on 4 vCPUs (AMD EPYC), summing to 4.7 min.", "revPBE single point, 3 runs (spin-polarised): from 24 s (28 atoms, 54 k-points, light settings) to 40 s (14 atoms, 7×7×7 k-mesh) on 16 vCPUs, summing to 97 s.", "revPBE relaxation, 2 runs (14 atoms, spin-polarised): 14 s (5×5×5 k-mesh, 5 steps) and 49 s (7×7×7 k-mesh, 4 steps) on 16 vCPUs.", "revPBE single point with band energies, 2 runs (14 atoms, 7×7×7 k-mesh, bands at 47 k-points, spin-polarised): 17 to 41 s each on 16 vCPUs (AMD EPYC).", "revPBE single point with band energies (14 atoms, 7×7×7 k-mesh, bands at 2 k-points, spin-polarised): 26 s on 4 vCPUs (AMD EPYC).", "Together these used 78 vCPU-minutes."]}}